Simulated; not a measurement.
{"film": "amorphous GeS₂", "gas": "Ne", "method": "Plane-wave PAW DFT in VASP 6.6.1, at Γ, in fixed periodic cells with one neutral molecule or atom of the gas. The learned potential PET-MAD-S 1.6, with D3, proposed the sites and paths, and chose the optimiser's steps. Any structure here was then relaxed on r²SCAN+rVV10's own forces, with a cutoff of 400 eV and VASP's standard PAW datasets for most non-metals. Those settings also gave the vibrations, and leave multiple bonds such as N₂'s about 1% too long. Energies are single points at those structures, with more accurate datasets and a cutoff of 600 eV, in r²SCAN+rVV10, rev-vdW-DF2, PBE0-D3(BJ) and r²SCAN. The last lacks long-range dispersion, and any of them may prefer another site or path than the first's. Spin is assumed to be absent. Energies have no zero-point or thermal term, unless they say so.", "cells": "The film is modelled by 6 periodic cells, with no surface, which were chosen from 10 for a low energy and a wide gap. First a learned NEP potential quenched them from the melt at a median of about 0.5 K/ps under 0.3 GPa, and the learned PET-MAD-S 1.6 annealed those. r²SCAN, in an earlier build of our DFT code, then aged each by keeping whichever of over 100 local disturbances lowered it, and r²SCAN+rVV10 relaxed it to zero stress. This case tried 5 of them, with their atoms relaxed again in VASP.", "check_against_measurements": "This case has no verdict of its own. r²SCAN+rVV10's medians, with zero-point energy, were compared with measurements by marks that were set beforehand. For He, Ne, H₂, O₂, Ar and N₂ in plain, melt-quenched amorphous SiO₂ they're 0.07 eV from silica glass's heats of solution on average, and five bind too strongly. That passes the mark of 0.1 eV, but is 64% of their mean size, so it shows little more than that they're small. SiO₂ of ordinary density that was built by bond switching does the same.", "known_errors": "These are in r²SCAN+rVV10, with percentages of the values' mean size. A case's cells scatter by 0.12 eV (33%) on average, as a standard deviation, so a median of five is itself rough. In cells of 22 films, nearly all of light elements, eight k-points, relaxing at the final settings, or single points in a second code (our DFT code) each moved the value by at most 0.006 eV (under 2%) on average, as did eight copies of the cell with one molecule, in the learned potential. A harder search from another seed found a site more than 0.05 eV lower in 1 of 30 cells, by 0.38 eV (57% of that one).", "film_alone": {"atoms_in_a_cell": {"Ge": 34, "S": 68}, "density_g_per_cm3": 2.72, "median_gap_at_Γ_eV": {"r²SCAN+rVV10": 1.5, "rev-vdW-DF2": 1.31, "PBE0-D3(BJ)": 2.79, "r²SCAN": 1.51}}, "definitions": "A cell's energy of solution is that of moving one molecule or atom from the vacuum to the lowest site found in that cell, and is negative where it binds. The gas has to stay whole, with no new covalent bond, though it may bind to a metal's ion, and H₂O, NH₃, HF and H₂ to any cation. The potential relaxed it from dozens of starts in each cell, and r²SCAN+rVV10 from the lowest few of those. A real film also has rare sites that cells so small lack, which could hold the first of a gas more tightly. The gas's vibrations are harmonic, with the film held. One whose force constant is negative or under 0.05 eV/Å² is listed as soft, and is raised to that wherever it's used. The film's strain energy is that of its atoms as they stand, with the gas taken away, minus the relaxed film's. Two of the film's atoms count as bonded up to 0.33 Å beyond their covalent radii's sum, but not a metal to a metal, Si or Ge, nor two cations that only share an edge. A bond is listed as broken or made only if their distance also changes by more than 0.5 Å.", "cells_with_a_value": 5, "doubts": ["Some of these results are doubtful; see the notes after them."], "median_energy_of_solution_eV": {"r²SCAN+rVV10": -0.12, "rev-vdW-DF2": -0.08, "PBE0-D3(BJ)": -0.06, "r²SCAN": -0.04}, "methods_with_dispersion_agree": {"on_the_sign": true, "spread_eV": 0.06, "as_a_percent_of_r²SCAN+rVV10's": 50}, "r²SCAN+rVV10's_median_with_the_gas's_zero-point_energy_eV": -0.12, "by_cell": {"cell 1": {"energy_above_the_free_gas_eV": {"r²SCAN+rVV10": -0.13, "rev-vdW-DF2": -0.09, "PBE0-D3(BJ)": -0.06, "r²SCAN": -0.05}, "r²SCAN+rVV10": {"zero-point_energy_above_the_free_gas's_eV": 0.01, "gas's_wavenumbers_per_cm": [40, 60, 70], "nearest_contacts_Å": "Ne···Ge 3.40, Ne···S 3.43, Ne···S 3.45, Ne···S 3.47, Ne···S 3.47, Ne···S 3.53", "gas's_Bader_charge": -0.03, "from_its_centre_to_the_untouched_film's_nearest_atom_Å": 3.36, "film's_largest_move_Å": "S 0.07", "film's_strain_energy_eV": 0.0, "film's_bonds_changed": "none", "film's_atoms_within_4_Å_of_that_centre": "Ge -1.35 3.04 -0.70; S 0.37 -2.12 -2.67; S -2.23 -2.64 -0.04; S -0.08 -1.80 2.96; S 3.12 -1.06 1.08; S 2.29 2.69 -0.03; S 0.73 1.68 3.13; Ge -0.44 -3.44 -1.06; Ge 1.78 -2.54 2.00"}}, "cell 2": {"energy_above_the_free_gas_eV": {"r²SCAN+rVV10": -0.13, "rev-vdW-DF2": -0.09, "PBE0-D3(BJ)": -0.07, "r²SCAN": -0.05}, "r²SCAN+rVV10": {"zero-point_energy_above_the_free_gas's_eV": 0.01, "gas's_wavenumbers_per_cm": ["soft", 40, 70], "nearest_contacts_Å": "Ne···S 3.23, Ne···S 3.33, Ne···S 3.48, Ne···S 3.59, Ne···S 3.64, Ne···S 3.77", "gas's_Bader_charge": -0.02, "from_its_centre_to_the_untouched_film's_nearest_atom_Å": 3.22, "film's_largest_move_Å": "S 0.02", "film's_strain_energy_eV": 0.0, "film's_bonds_changed": "none", "film's_atoms_within_4_Å_of_that_centre": "S 1.03 0.90 2.92; S -0.25 2.03 -2.63; S -2.57 -1.12 -2.06; S -2.76 -1.97 1.18; S 3.44 -1.18 -0.15; S -3.12 1.72 1.25; S 1.05 3.74 0.33; Ge -2.52 -2.95 -0.83; Ge 1.43 3.24 -1.81"}}, "cell 3": {"energy_above_the_free_gas_eV": {"r²SCAN+rVV10": -0.1, "rev-vdW-DF2": -0.06, "PBE0-D3(BJ)": -0.04, "r²SCAN": -0.01}, "r²SCAN+rVV10": {"zero-point_energy_above_the_free_gas's_eV": 0.01, "gas's_wavenumbers_per_cm": [50, 60, 80], "nearest_contacts_Å": "Ne···S 3.15, Ne···S 3.26, Ne···S 3.26, Ne···S 3.37, Ne···S 3.38, Ne···S 3.77", "gas's_Bader_charge": -0.03, "from_its_centre_to_the_untouched_film's_nearest_atom_Å": 3.13, "film's_largest_move_Å": "S 0.03", "film's_strain_energy_eV": 0.0, "film's_bonds_changed": "none", "film's_atoms_within_4_Å_of_that_centre": "S 2.54 1.67 0.85; S 0.08 0.63 -3.20; S -2.57 -1.81 0.88; S 1.67 -2.85 0.67; S -2.19 2.30 1.17; S 0.35 3.57 -1.14; S -0.90 -3.13 -2.08"}}, "cell 4": {"energy_above_the_free_gas_eV": {"r²SCAN+rVV10": -0.12, "rev-vdW-DF2": -0.08, "PBE0-D3(BJ)": -0.06, "r²SCAN": -0.04}, "r²SCAN+rVV10": {"zero-point_energy_above_the_free_gas's_eV": 0.01, "gas's_wavenumbers_per_cm": [40, 60, 70], "nearest_contacts_Å": "Ne···S 3.21, Ne···S 3.37, Ne···S 3.37, Ne···S 3.43, Ne···S 3.54, Ne···S 3.65", "gas's_Bader_charge": -0.02, "from_its_centre_to_the_untouched_film's_nearest_atom_Å": 3.21, "film's_largest_move_Å": "S 0.03", "film's_strain_energy_eV": 0.0, "film's_bonds_changed": "none", "film's_atoms_within_4_Å_of_that_centre": "S 1.72 0.32 -2.69; S 0.88 2.69 1.83; S 1.42 -2.40 1.90; S -1.28 2.73 -1.63; S -2.26 -2.70 -0.37; S 1.37 -3.00 -1.55; Ge 0.88 -1.66 -3.26"}}, "cell 5": {"energy_above_the_free_gas_eV": {"r²SCAN+rVV10": -0.12, "rev-vdW-DF2": -0.08, "PBE0-D3(BJ)": -0.08, "r²SCAN": -0.04}, "r²SCAN+rVV10": {"zero-point_energy_above_the_free_gas's_eV": 0.01, "gas's_wavenumbers_per_cm": [30, 30, 70], "nearest_contacts_Å": "Ne···S 3.34, Ne···S 3.40, Ne···S 3.42, Ne···S 3.48, Ne···S 3.56, Ne···Ge 3.90", "gas's_Bader_charge": -0.02, "from_its_centre_to_the_untouched_film's_nearest_atom_Å": 3.33, "film's_largest_move_Å": "S 0.02", "film's_strain_energy_eV": 0.0, "film's_bonds_changed": "none", "film's_atoms_within_4_Å_of_that_centre": "S -0.87 2.25 2.31; S 0.34 0.64 -3.33; S -0.78 -0.86 3.22; S -2.71 -0.44 -2.13; S 2.40 0.45 2.59; Ge -2.89 2.25 1.34; S -2.52 2.92 -0.78; S 3.93 0.58 -0.42"}}}, "notes_on_the_results": {"doubts": ["In cell 2, 1 of r²SCAN+rVV10's relaxations to a site didn't converge, so a lower site may have been missed."]}, "run_times": ["r²SCAN+rVV10 relaxation and vibrations of the free gas, in VASP (1 atoms): 50 s on 16 vCPUs (AMD EPYC).", "single points in r²SCAN+rVV10, then rev-vdW-DF2, then r²SCAN, then PBE0-D3(BJ), in VASP, 16 runs (1 to 103 atoms): 209 to 8,133 s each on 16 vCPUs (AMD EPYC, Intel Xeon).", "r²SCAN+rVV10 relaxation of the film alone, in VASP, 8 runs (102 atoms): 590 to 1,858 s each on 16 vCPUs (AMD EPYC, Intel Xeon).", "the search for sites and paths with the learned potential PET-MAD-S 1.6, 5 runs (103 atoms): 598 to 1,615 s each on 16 vCPUs (Intel Xeon).", "r²SCAN+rVV10 relaxation of the gas at a site, in VASP, 20 runs (103 atoms): 296 to 4,690 s each on 16 vCPUs (AMD EPYC, Intel Xeon).", "r²SCAN+rVV10 search for the saddle at a top, in VASP, 55 runs (103 atoms): 1,093 to 17,533 s each on 16 vCPUs (AMD EPYC, Intel Xeon).", "r²SCAN+rVV10 relaxations from both sides of the highest top, in VASP, 5 runs (103 atoms): 2,856 to 4,381 s each on 16 vCPUs (AMD EPYC, Intel Xeon).", "single points in r²SCAN+rVV10, in VASP, 10 runs (102 atoms): 502 to 1,013 s each on 16 vCPUs (AMD EPYC, Intel Xeon).", "r²SCAN+rVV10 vibrations of the gas in the held film, in VASP, 10 runs (103 atoms): 1,196 to 2,238 s each on 16 vCPUs (AMD EPYC, Intel Xeon)."]}